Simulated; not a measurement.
{"formula": "LaRu2Ga2", "space_group": "I4/mmm", "property": "electric field gradients and quadrupole couplings", "method": {"name": "r²SCAN", "program": "dft", "known_error": "In our tests on 74 crystals, 83 quadrupole couplings of various elements lay typically 10% from the measured ones, and within 25% four times in five, though small ones can be far off."}, "notes": ["The gradients are for atoms at rest. Vzz is the tensor's principal value of largest size. A coupling is the size of eQVzz/h, for the isotope's tabulated quadrupole moment Q (Stone, IAEA, INDC(NDS)-0833, 2021)."], "caution": "Some of these results are doubtful; see the notes after them.", "structure": {"cell": {"a": 4.463, "c": 9.449}, "sites": [["La", "2a", 0, 0, 0], ["Ru", "4d", 0, 0.5, 0.25], ["Ga", "4e", 0, 0, 0.361]], "relaxed_in": "r²SCAN", "starting_structure": "a calculated one from the Open Quantum Materials Database"}, "values": {"sites": {"La": {"Vzz_1e21_V_per_m2": -13.5, "asymmetry": 0.0, "isotope": "139La", "quadrupole_coupling_size_MHz": 67.1, "highest_NQR_line_MHz": 14.4}, "Ru": {"Vzz_1e21_V_per_m2": 9.13, "asymmetry": 0.0, "isotope": "101Ru", "quadrupole_coupling_size_MHz": 102, "highest_NQR_line_MHz": 30.5}, "Ga": {"Vzz_1e21_V_per_m2": 4.83, "asymmetry": 0.0, "Vzz_axis": "along c (towards a neighbouring Ga)", "isotope": "69Ga", "quadrupole_coupling_size_MHz": 20.0, "highest_NQR_line_MHz": 9.98}}}, "ground_state": {"method": "r²SCAN", "program": "dft", "energy_above_hull_meV_per_atom": 33, "magnetic_order": "none"}, "notes_on_the_results": {"notes": ["By Löwdin's projections, Ga's p orbital along the axis of Vzz holds 0.74 electrons, and the two across it 0.74 each on average. These counts move charge from anions to cations, so they compare only between sites with like neighbours, and to about 0.03 electron. In our tests an imbalance of under 0.2 electron followed the gradient poorly.", "At La and Ru, a coarser mesh of k-points may change the gradient by up to a quarter, or by 0.04 × 10²¹ V/m² where it is small."]}, "run_times": {"this_property": ["r²SCAN single point with electric field gradients, 2 runs (5 atoms): 16 s (2,025 k-points) and 37 s (3,888 k-points) on 4 vCPUs (AMD EPYC).", "r²SCAN single point (5 atoms, 972 k-points): 13 s on 4 vCPUs (AMD EPYC).", "Together these used 4.4 vCPU-minutes."]}}